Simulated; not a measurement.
{"formula": "Rb2CaPuO6", "space_group": "Fm-3m", "property": "effective masses", "method": {"name": "r²SCAN without spin–orbit coupling or phonons, as the bare bands' conductivity masses, averaged over each edge's carriers at 300 K", "program": "The DFT code and BoltzTraP2 26.3.1"}, "notes": ["The distance to the next band is the least at one k-point, among the states within 0.1 eV of the edge.", "Values are capped at 50 mₑ. A heavier mass is only rough, and the interpolation's noise can make it far too light.", "In reality an actinide's 5f bands are much changed by spin–orbit coupling and by correlation, which are left out, so the figures for any edge that is made of them are only a rough guide.", "Coordinates of k are in the reciprocal axes of the conventional cell.", "The remaining notes are on the crystal's structure and ground state.", "The ground state's two gaps alone don't show whether spin–orbit coupling has inverted the bands.", "Where empty 5f levels set the gap, that in r²SCAN can be far narrower than a hybrid functional's, and we haven't tested it against measurement.", "With spin–orbit coupling a gap in r²SCAN is usually too narrow, unless the bands are inverted, so it needn't be nearer the real one than the gap without."], "caution": "Some of these results are doubtful; see the notes after them.", "values": {"electron_mass_mₑ": "over 50", "electron_density_of_states_mass_mₑ": "over 50", "conduction_bottom_at": "Γ", "distance_to_the_next_conduction_band_eV": 1.04, "hole_mass_mₑ": 6.9, "hole_density_of_states_mass_mₑ": 33, "effective_density_of_valence_states_at_300_K_per_cm3": 4.7e+21, "valence_top_at": "near k = (0.96, 0.44, 0)", "distance_to_the_next_valence_band_eV": 0.0}, "structure": {"cell": {"a": 8.636}, "sites": [["Rb", "8c", 0.25, 0.25, 0.25], ["Ca", "4a", 0, 0, 0], ["Pu", "4b", 0.5, 0.5, 0.5], ["O", "24e", 0.2725, 0, 0]], "relaxed_in": "r²SCAN", "starting_structure": "a calculated one from the Alexandria database"}, "ground_state": {"method": "r²SCAN", "program": "dft", "energy_above_hull_meV_per_atom": 44, "magnetic_order": "none"}, "notes_on_the_results": {"notes": ["Electrons, whose edge lies at Γ: 2700 mₑ in all directions. Their density-of-states mass, with all bands and valleys, is 51 mₑ. At the edge's own wavevector, the next band lies 1.24 eV higher. Among the states within 0.1 eV of the edge, that vertical distance falls to about 1.04 eV.", "HSE06 puts the valence top near k = (0.8, 0.4, 0), so the holes' masses may differ from these.", "With spin–orbit coupling the conduction bottom is at L, so the electrons' masses may differ from these.", "The gap of these bands, 0.65 eV, is well under HSE06's with spin–orbit coupling, 2.03, so their edges may be other states than the real ones, or have other shapes."], "on_the_method": {"known_error": "We have no test on bands as narrow as its electrons' and holes', whose masses depend strongly on the functional, and whose real carriers often hop as small polarons."}}, "run_times": {"this_property": ["r²SCAN single point with band energies, 4 runs (10 atoms, 5×5×5 k-mesh): from 7 s (bands at 1 k-point) to 32 s (bands at 134 k-points) on 4 vCPUs (Intel Xeon), summing to 68 s.", "r²SCAN single point with band energies, 2 runs (10 atoms, 5×5×5 k-mesh, bands at 320 k-points): 15 to 17 s each on 16 vCPUs (Intel Xeon).", "BoltzTraP2, band interpolation and Boltzmann transport (10 atoms, 7 bands, 238 irreducible k-points): 8 s on 4 vCPUs (AMD EPYC).", "Together these used 14 vCPU-minutes."]}}